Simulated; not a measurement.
{"material": "amorphous Ta₇₄Zr₂₁Si₅ oxide", "nominal_atomic_percent": {"O": 70.33, "Si": 1.48, "Ta": 21.96, "Zr": 6.23}, "how_its_cells_were_made": "The learned potential PET-MAD-S 1.6 cooled 6 melts of about 100 atoms (starting temperature 3900 to 4400 K) at 85 to 98 K/ps, with its pressure corrected to DFT's, to 45% of their starting temperature, and then to 300 K in a few ps. VASP, in r²SCAN+rVV10 without spin, then relaxed each glass's atoms and volume at 0 K. Springs kept the hot anions from pairing. So fast a quench leaves more disorder than a real glass has, and the composition may really crystallise or unmix.", "cell": "Number 4 of 6. One cell's values scatter about the glass's.", "atoms_in_the_cell": {"O": 71, "Si": 2, "Ta": 22, "Zr": 6}, "structure": {"method": "A learned potential's quench, last relaxed in r²SCAN+rVV10 by our DFT code.", "cubic_cell_side_angstrom": 11.082, "positions_angstrom": {"O": [[6.41, 10.72, 7.2], [10.49, 4.8, 1.02], [7.15, 7.37, 3.35], [10.83, 1.33, 2.79], [10.04, 2.32, 10.82], [8.41, 0.28, 0.53], [5.95, 4.13, 7.14], [9.54, 0.61, 8.46], [3.05, 9.19, 7.09], [1.21, 0.87, 4.71], [1.81, 8.05, 9.24], [7.94, 1.6, 2.64], [3.57, 4.2, 0.98], [10.01, 3.73, 3.43], [2.62, 0.63, 2.15], [8.36, 8.03, 8.24], [10.86, 7.11, 10.51], [6.72, 1.74, 8.49], [1.25, 0.27, 9.86], [5.38, 10.92, 3.4], [7.06, 3.78, 2.06], [7.76, 10.13, 3.66], [1.42, 5.82, 7.22], [9.78, 6.43, 2.87], [7.1, 9.9, 9.48], [3.47, 6.08, 8.61], [4.11, 0.86, 8.27], [10.6, 5.06, 9.35], [1.12, 2.88, 9.24], [3.78, 0.32, 5.58], [2.11, 9.57, 4.09], [9.86, 8.02, 5.09], [3.34, 1.78, 10.57], [4.38, 8.44, 3.1], [5.62, 3.98, 4.08], [1.15, 3.52, 5.13], [4.43, 9.91, 9.79], [1.34, 2.88, 0.94], [4.06, 7.33, 10.74], [6.76, 1.57, 5.36], [9.04, 9.01, 1.76], [5.51, 5.63, 0.94], [3.6, 5.89, 3.1], [8.78, 10.15, 6.29], [7.96, 5.38, 9.02], [0.42, 9.34, 6.25], [7.54, 7.31, 5.94], [7.43, 3.13, 10.57], [5.16, 4.44, 9.47], [1.59, 0.64, 7.28], [6.46, 9.29, 1.24], [1.06, 5.18, 3.05], [8.24, 7.48, 10.81], [0.15, 10.32, 1.52], [1.81, 7.02, 4.86], [10.28, 5.71, 5.5], [3.17, 3.15, 7.84], [10.42, 10.28, 4.07], [5.98, 9.23, 5.27], [9.44, 1.83, 5.41], [10.65, 7.22, 7.96], [8.0, 4.87, 4.75], [3.58, 4.97, 5.74], [9.85, 9.52, 10.49], [5.16, 2.42, 1.58], [3.24, 3.21, 3.22], [5.96, 0.87, 10.88], [5.57, 7.98, 7.85], [1.98, 5.24, 10.46], [8.5, 3.14, 7.55], [1.5, 7.93, 1.92]], "Si": [[10.05, 9.58, 5.48], [10.59, 5.04, 2.6]], "Ta": [[8.52, 6.6, 4.47], [7.12, 3.69, 8.64], [2.17, 10.41, 6.09], [5.15, 4.33, 2.26], [5.62, 0.17, 9.16], [0.29, 6.96, 6.16], [1.19, 10.93, 3.04], [3.06, 2.27, 1.22], [0.15, 3.72, 10.68], [4.15, 4.59, 7.5], [1.19, 6.33, 9.06], [4.06, 5.49, 10.65], [2.35, 1.48, 8.85], [5.57, 0.05, 5.21], [7.03, 2.02, 0.89], [7.91, 9.34, 11.08], [2.72, 7.63, 3.28], [7.04, 8.73, 7.08], [6.25, 9.05, 3.12], [10.91, 2.34, 4.45], [9.22, 6.73, 9.32], [2.48, 4.56, 4.22]], "Zr": [[10.38, 0.39, 10.17], [10.74, 8.32, 1.0], [9.14, 10.98, 2.54], [7.4, 3.13, 4.05], [3.81, 8.3, 8.93], [8.23, 1.13, 7.1]]}}, "density": {"method": "The volume that VASP's r²SCAN+rVV10 gave after the learned potential's quench.", "known_error": "It was 4% from the measured density (root mean square) in 45 oxide glasses and dense films.", "g_per_cm3": 6.98}, "thermal_conductivity": {"method": "Calculated by the harmonic theory of Allen and Feldman, in r²SCAN+rVV10 without spin, by our plane-wave PAW DFT code. That relaxed the cell's atoms again at its volume, to 0.003 eV/Å, and found its force constants by perturbation theory, at 500 eV and Γ. They were interpolated to 4×4×4 wavevectors, with the long-ranged forces of the Born charges. A mode's diffusivity sums its couplings to the others by the heat flux, and we gave that sum's delta function a Gaussian's standard deviation of 1.1 meV, which is four spacings of the lower half of the modes. The modes have Bose–Einstein statistics, and the structure is frozen at every temperature. Anharmonicity, the long free paths of sound waves, any electrons' heat and a film's interfaces are left out.", "known_error": "It usually reads low, and it failed its check on films. For about 55 bulk oxide glasses at room temperature, it gave a median 0.8 of the measured value, and 0.65 to 1.1 for eight in ten. About a quarter of those were measured as diffusivities, which we multiplied by our own heat capacities. For 19 oxide and nitride films the median was 0.8 too, but that range was 0.5 to 1.6, and it predicted the changes between one laboratory's films no better than assuming none. In–Zn and In–Ga–Zn oxides read 0.45 to 0.75, and no oxide of Hf or Zr could be checked. Other temperatures are nearly unchecked, and the cold values can be much lower still, as Si₃N₄'s was at 100 K.", "cautions": ["Some of these results are doubtful; see the notes after them."], "at_300_k_w_per_m_k": 0.67, "along_x_y_and_z_at_300_k_w_per_m_k": [0.711, 0.666, 0.634], "by_temperature_w_per_m_k": {"100 K": 0.343, "150 K": 0.464, "200 K": 0.553, "250 K": 0.62, "300 K": 0.67, "400 K": 0.737, "500 K": 0.776, "600 K": 0.801}, "notes_on_the_results": {"cautions": ["In this cell, some interpolated modes away from Γ are imaginary, and are left out."]}}, "dielectric_response": {"method": "Perturbation theory in r²SCAN+rVV10 by our DFT code, on a shifted 2×2×2 mesh, with the ions' part from the harmonic modes at Γ. One soft mode can dominate that part in a cell.", "known_error": "These weren't themselves checked against measurements. In 356 oxide cells both constants were a median 2% above those of a method in VASP, whose static constant erred by about 25% against measured oxides. That one was 1.6 to 1.8 times too high for five of nine films with much La or Zr, and only 0.4 to 0.6 of the four highest measured constants, those of Nb₂O₅, SrTa₂O₆, LaLuO₃ and a bismuth borate.", "electronic_dielectric_constant": 4.22, "static_dielectric_constant": 22.7, "mean_born_charges_e": {"O": -2.42, "Si": 3.77, "Ta": 6.01, "Zr": 5.36}}, "run_times": ["r²SCAN+rVV10 relaxation, perturbation theory with a field and Allen–Feldman sums in our DFT code (101 atoms): 601 s on 16 vCPUs (AMD EPYC)."]}